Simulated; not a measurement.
{"property": "capture of carriers at a defect's level", "host": "α-quartz SiO₂", "formula": "SiO2", "space_group": "P3_221", "defect": "S on a site of O next to a vacancy of Si", "symbol": "S_O–v_Si", "level": "(+1/0)", "method": "Every value is calculated by DFT, and not measured, in our plane-wave PAW DFT code. Each is under its method's name: the screened hybrid HSE06; DD-r²SCAN, which is r²SCAN with a share of 1/ε∞ = 0.417 of unscreened exact exchange; the middle-range hybrid HISS; or plain r²SCAN, whose gap is too narrow. The cell has 144 sites, on r²SCAN's lattice, with one mean-value k-point and smooth cutoffs centred on 510 eV (HSE06 and HISS) and 540 eV (DD-r²SCAN and r²SCAN). Each charge's start came from a search of many sites, shapes and spins in r²SCAN and HSE06, on an earlier build. HSE06 relaxed those starts. To find two states that a downhill path joins, one charge's structure is then given the other charge and relaxed. Each method relaxed both states at those spins, and followed each along the line through the minima, with closed shells kept unpolarised. Lower electronic states were searched for at both minima's structures, and not at the other points. The points take a looser SCF tolerance than the default, which moved a test's energy by under 0.2 meV. Where the carrier leaves its orbital on the defect, the difference of the two curves is extended as a straight line. Levels have Kumagai and Oba's correction (Phys. Rev. B 89, 195205), and count from that method's own band edges. The ions beyond the cell are added, as a second vibration that a point charge displaces, to the relaxation energies, Huang–Rhys factors, light, barriers and cross-sections. Cross-sections follow Alkauskas, Yan and Van de Walle (Phys. Rev. B 90, 075202), on each method's anharmonic curves. All take HSE06's electron–phonon coupling with the bands within 26 meV of the edge, uncorrected for the cell's charge, and a point charge's Sommerfeld factor at HSE06's harmonic mean mass. That analysis is by our own code. There is no spin–orbit coupling, dispersion term, vibrational entropy or narrowing of the gap by vibrations.", "lab_check": {"result": "This kind missed most of the marks that were set before it was compared with measurements. Only its levels passed. The figures are HSE06's, mostly for Si, Ge and GaN, and no gate oxide or silicon nitride was checked.", "levels": "Passed in HSE06 and DD-r²SCAN, and missed in the other two. 55 of 57 were found, and missed by 0.13 eV on average (10% of the gap), and by up to 0.67. DD-r²SCAN's missed by 0.13, HISS's by 0.18 and r²SCAN's by 0.28. Differences within a host missed by 0.14 eV, which is 90% of their mean size, though those over 0.2 eV had the right sign in 93% of pairs. The only three in oxides (Ga₂O₃ and ZnO) were all about 0.4 eV too shallow (34 to 71% of their depth). HSE06's gaps of GaN and AlN are 8% too narrow, and the other hybrids' 5 to 16% too wide. Oxides' gaps may be further off.", "relaxation_energies": "Missed. 20 were too large by 0.17 eV on average (53% of the measured mean), as an offset and not a factor, and the other hybrids' were larger still. In GaN about 0.07 eV of that comes from how the measured ones are defined. Changes within a host were good to 28%, and those over 0.1 eV had the right sign in 96% of pairs. Ten phonon energies were 37% too low, largely as they leave out the ions beyond the cell.", "light": "Missed. All 16 energies were too low, by 0.45 eV on average (17%; DD-r²SCAN's missed by 12% and HISS's by 11%) and by up to 1.3 in ZnO, though changes over 0.2 eV within a host all had the right sign. Ten widths in GaN were within 11% on average, but their order was unreliable.", "cross_sections": "Missed badly. 30 of 44 got a value. The 16 that release under three times their relaxation energy were off by a median factor of 10, and by up to 10⁵. The other 14 were off by a median factor of about 6,000, and by up to 10¹⁰ or more, nearly all too low, as were all 7 at attractive centres.", "barriers": "Missed. The cross-sections' own had a value for only 11, which missed by 0.02 eV on average, or as much as their size. Of the 16 classical barriers on the curves, 8 were under 0.1 eV, and the rest were 0.12 to 2.3 eV. So a high barrier or a small cross-section here doesn't show that the real capture is slow."}, "known_error": "A random sample, of 69 levels of 25 defects, was repeated in HSE06 in a cell about twice as large, at one k-point. In gaps over 2 eV the levels moved by 0.3% of the gap on average, the relaxation energies by 1.5% of their mean and the barriers by 5% of theirs. In narrower gaps those were 1.3%, 7% and 27%, the last mostly in a few cases. Cross-sections typically moved under twofold, but at worst by over 10⁵ (in Ge). By the later, fuller set of those repeats, about one in nine distances between the minima, and one in seven Huang–Rhys factors, moved by 10% or more. Searching 26 crossings in all coordinates changed their barriers by about 20% of their mean, and lowered 5 by over 0.1 eV. In a small cell, VASP's HSE06 repeated 172 sums of the two relaxation energies to 0.3% of their mean in the wider gaps, and to 0.5% in the narrower. In one more it ended in another electronic state, and was 55% higher. A barrier that rests on an extended curve is rough. Searching 61 defects again, with three times the random moves, found a lower state at 7 of their 183 stable charges (4%).", "definitions": "Q is the mass-weighted distance along the straight line from the higher charge's minimum (x = 0) to the lower's (x = 1). A charge's relaxation energy is its energy at the other's structure above its own minimum. Its phonon energy is from the cell's curvature along Q about that minimum, and its Huang–Rhys factor counts the phonons in its relaxation. A barrier on the curves is the least classical energy at which the two states meet, with the carrier at its band's edge. Tunnelling or a crossing off the line can make a real activation energy far lower, and a repulsive centre's field adds to it. Marcus's is (released − λ)²/4λ, for the mean relaxation energy λ, where the two are within twofold. A capture is inverted if it releases more than the final charge's relaxation energy. Light's energies are vertical ones, between the level and that band's edge. They're given where they lie in the gap and both charges keep the carrier on the defect, and don't show that it glows. A width is at half height, for a Gaussian. It takes one vibration along the line for all those in the cell, and so is narrower than they would give wherever soft and stiff ones both take part. A cross-section is for direct capture by many phonons alone, into one final structure, and is the coefficient over √(3kT/m), with the density-of-states mass. It leaves out capture through excited or hydrogen-like states, other vibrations, Auger capture and light, so a real one can be far larger. The carrier is taken to be in its band, though many oxides trap holes by themselves. A host's atom between the sites, with an empty site beside it, has sometimes just swung aside by about 1 Å, with its bonds whole. A small v is a vacancy.", "notes_with_values_in_HSE06_unless_they_name_another_method": ["Some of these results are doubtful; see the notes after them."], "band_gap_eV": {"HSE06": 7.82, "DD-r²SCAN": 10.58, "HISS": 8.97, "r²SCAN": 6.61}, "level_above_valence_band_eV": {"HSE06": 2.63, "DD-r²SCAN": 4.45, "HISS": 3.36, "r²SCAN": 1.8}, "distance_between_the_minima_u½Å": {"HSE06": 7.75, "DD-r²SCAN": 8.08, "HISS": 8.02, "r²SCAN": 7.62}, "longest_move_of_an_atom_Å": {"HSE06": 0.65, "DD-r²SCAN": 0.63, "HISS": 0.65, "r²SCAN": 0.65}, "part_of_each_relaxation_energy_from_ions_beyond_the_cell_eV": 0.33, "states": [{"charge": 1, "net_spin_μB": 1, "structure_in_HSE06": "One O lies between the sites, with 2 Si at 1.72 Å. One S lies between the sites, with 2 O at 1.54 Å. One Si lies 0.79 Å from a 4-fold site of Si, with 4 O at 1.58 to 1.72 Å. A 2-fold site of O is empty, 1.27 Å from the O, 2.82 Å from the S and 2.94 Å from the Si. A 4-fold site of Si is empty, 1.63 Å from the O, 1.22 Å from the S and 2.81 Å from the Si. A 2-fold site of O is empty, 1.78 Å from the O, 1.66 Å from the S and 1.70 Å from the Si.", "relaxation_energy_eV": {"HSE06": 2.1, "DD-r²SCAN": 2.37, "HISS": 2.33, "r²SCAN": 1.83}, "phonon_energy_meV": {"HSE06": 18, "DD-r²SCAN": 19, "HISS": 19, "r²SCAN": 18}, "Huang_Rhys_factor": {"HSE06": 98.0, "DD-r²SCAN": 110.0, "HISS": 110.0, "r²SCAN": 84.0}}, {"charge": 0, "net_spin_μB": 0, "structure_in_HSE06": "One S lies between the sites, with 2 O at 1.60 Å and 1 Si at 2.49 Å. A 4-fold site of Si is empty, 1.35 Å from the S. A 2-fold site of O is empty, 1.26 Å from the S. The two empty sites are 1.62 Å apart. Of the host's other atoms, these have drawn together: O–Si from 3.53 to 1.78 Å.", "relaxation_energy_eV": {"HSE06": 1.65, "DD-r²SCAN": 1.55, "HISS": 1.59, "r²SCAN": 1.65}, "phonon_energy_meV": {"HSE06": 20, "DD-r²SCAN": 18, "HISS": 19, "r²SCAN": 20}, "Huang_Rhys_factor": {"HSE06": 70.0, "DD-r²SCAN": 70.0, "HISS": 69.0, "r²SCAN": 70.0}}], "electron_capture": {"reaction": "S_O–v_Si(+1) + e⁻ → S_O–v_Si(0)", "centre": "attractive", "energy_released_eV": {"HSE06": 5.19, "DD-r²SCAN": 6.13, "HISS": 5.61, "r²SCAN": 4.81}, "barrier_on_the_curves_eV": {"HSE06": "over 2.5", "DD-r²SCAN": "over 2.5", "HISS": "over 2.5", "r²SCAN": "over 2.5"}, "Marcus's_barrier_eV": {"HSE06": 1.47, "DD-r²SCAN": 2.22, "HISS": 1.7, "r²SCAN": 1.35}, "emitted_light_eV": {"HSE06": 3.54, "DD-r²SCAN": 4.58, "HISS": 4.02, "r²SCAN": 3.15}, "its_width_at_0_K_eV": {"HSE06": 0.53, "DD-r²SCAN": 0.53, "HISS": 0.53, "r²SCAN": 0.53}, "absorbed_light_that_frees_the_carrier_eV": {"HSE06": 7.29, "DD-r²SCAN": 8.49, "HISS": 7.94}, "doubts_on_the_cross_section": "In HSE06 the capture releases over three times its relaxation energy, where one vibration gives far too little, and other routes usually take over. An attractive centre often captures much faster through its hydrogen-like states.", "direct_multiphonon_cross_section_at_300_K_cm²": {"HSE06": "under 1e-24", "DD-r²SCAN": "under 1e-24", "HISS": "under 1e-24", "r²SCAN": "under 1e-24"}, "in_HSE06": {"coupling_eV_per_u½Å": 0.075, "coupling_taken_at": "S_O–v_Si(0)", "Sommerfeld_factor_at_300_K": 25.0}}, "hole_capture": {"reaction": "S_O–v_Si(0) + h⁺ → S_O–v_Si(+1)", "centre": "neutral", "energy_released_eV": {"HSE06": 2.63, "DD-r²SCAN": 4.45, "HISS": 3.36, "r²SCAN": 1.8}, "barrier_rests_on_an_extended_curve_in": "HSE06, DD-r²SCAN and HISS", "barrier_on_the_curves_eV": {"HSE06": 0.06, "r²SCAN": 0.0}, "Marcus's_barrier_eV": {"HSE06": 0.08, "DD-r²SCAN": 0.8, "HISS": 0.25, "r²SCAN": 0.0}, "emitted_light_eV": {"HSE06": 0.53, "DD-r²SCAN": 2.09, "HISS": 1.03}, "its_width_at_0_K_eV": {"DD-r²SCAN": 0.61, "HISS": 0.6}, "absorbed_light_that_frees_the_carrier_eV": {"HSE06": 4.28, "DD-r²SCAN": 6.0, "HISS": 4.96, "r²SCAN": 3.46}, "doubts_on_the_cross_section": "In HSE06 the curves cross close to the minimum at which the coupling was taken, where a coupling that is linear in the move vanishes, so the cross-section may be off tenfold or more, mostly by being too small.", "direct_multiphonon_cross_section_at_300_K_cm²": {"HSE06": 2e-17, "DD-r²SCAN": 6e-23, "HISS": 2.1e-18}, "its_range_among_the_hybrids_in_decades": 5.5, "in_HSE06": {"coupling_eV_per_u½Å": 0.0069, "coupling_taken_at": "S_O–v_Si(0)", "Sommerfeld_factor_at_300_K": 1.0, "coefficient_at_300_K_cm³_per_s": 1.1e-10, "cross_section_cm²": {"150 K": 1.3e-17, "450 K": 2.6e-17}, "its_activation_energy_near_300_K_eV": 0.02}}, "agreement_between_methods": {"the_level_lies": {"in the gap's lower half": "HSE06, DD-r²SCAN, HISS and r²SCAN"}, "the_lower_barrier_on_the_curves_is": {"the hole's": "HSE06, DD-r²SCAN, HISS and r²SCAN"}, "the_electron's_capture_is": {"inverted": "HSE06, DD-r²SCAN, HISS and r²SCAN"}, "the_hole's_capture_is": {"inverted": "HSE06, DD-r²SCAN and HISS", "not inverted": "r²SCAN"}, "range_of_λ_among_the_hybrids_as_percent_of_its_mean": 4}, "atoms_in_HSE06": {"orbital_that_takes_the_carrier": "By Löwdin's projections at x = 0.5 and one k-point, which can make like atoms differ, it has 62% on S1 (mostly p), 12% on O2 (mostly p), 8% on O3 (mostly p) and 8% on O1 (mostly p), and 0% on the half of the atoms that is furthest from the defect.", "bonds_and_near_distances_that_change_most_Å_from_+1_to_0": ["Si1–S1 3.276 → 2.490", "O1–O2 3.052 → 2.799", "O6–Si1 1.676 → 1.785", "O1–Si2 1.718 → 1.622", "O3–S1 1.538 → 1.603", "O1–Si1 1.718 → 1.781", "O2–S1 1.538 → 1.598", "O3–O2 2.452 → 2.501", "O1–O3 2.853 → 2.831"], "columns": "atom | place at x = 0, in Å from the defect's middle | move to x = 1, in Å | moments at x = 0 and 1, in μB | Bader charges likewise", "nearest_atoms": ["O1 | -0.58 0.63 -0.36 | 0.13 0.36 -0.09 | 0.06 0.00 | -1.62 -1.65", "Si1 | -1.63 0.17 0.92 | 0.36 -0.17 -0.13 | 0.01 0.00 | 3.33 3.24", "S1 | 1.16 -1.27 -0.01 | -0.39 -0.06 0.27 | 0.61 0.00 | 1.98 1.30", "Si2 | -0.76 1.59 -1.78 | 0.05 0.15 -0.09 | 0.01 0.00 | 3.33 3.33", "O2 | 2.24 -0.25 0.42 | -0.42 0.06 0.29 | 0.14 0.00 | -1.43 -1.44", "O3 | 1.19 -1.28 -1.54 | -0.27 -0.05 0.21 | 0.09 0.00 | -1.44 -1.44", "O4 | -1.19 0.97 2.21 | 0.05 0.01 -0.14 | 0.00 0.00 | -1.68 -1.67", "O5 | -3.02 0.62 0.28 | 0.33 -0.50 -0.25 | 0.00 0.00 | -1.67 -1.68", "O6 | -1.93 -1.31 1.63 | 0.20 -0.07 0.17 | 0.00 0.00 | -1.66 -1.65", "O7 | 0.48 2.22 -2.69 | 0.05 0.07 -0.12 | 0.00 0.00 | -1.66 -1.67"]}, "curves_in_HSE06": {"columns": "x | Q in u½Å | the cell's energy in eV above its own minimum, of S_O–v_Si(+1) | of S_O–v_Si(0). Brackets mark a point that the curve leaves out, as one charge's electrons are changing their state there or before it, and a dash one that wasn't obtained.", "points": ["-0.90 | -6.97 | 2.618 | 5.388", "-0.68 | -5.28 | 1.420 | 3.922", "-0.47 | -3.61 | 0.625 | 2.816", "-0.25 | -1.94 | 0.168 | 1.994", "0.00 | 0.00 | 0.000 | 1.315", "0.17 | 1.29 | 0.064 | 0.974", "0.33 | 2.58 | 0.241 | 0.688", "0.50 | 3.88 | 0.510 | 0.437", "0.67 | 5.17 | 0.858 | 0.223", "0.83 | 6.46 | 1.277 | 0.065", "1.00 | 7.75 | 1.771 | 0.000", "1.26 | 9.73 | (2.600) | 0.219", "1.41 | 10.93 | – | 0.641", "1.57 | 12.20 | – | 1.444", "1.73 | 13.41 | – | 2.649"]}, "host_crystal": {"primitive_cell_Å": ["4.9192 0.0000 0.0000", "-2.4596 4.2602 0.0000", "0.0000 0.0000 5.4160"], "supercell_matrix": [[-2, 1, 0], [-2, -3, 0], [2, 1, 2]], "nearest_image_Å": 13, "means_over_directions_in_r²SCAN": {"optical_permittivity": 2.4, "static_permittivity": 4.5, "mean_longitudinal_optical_phonon_meV": 124}, "masses_of_one_band_and_valley_in_HSE06": {"electron": {"density_of_states": 0.49, "harmonic_mean": 0.49}, "hole": {"density_of_states": 4.2, "harmonic_mean": 3.0}}}, "notes_on_the_results": {"notes_with_values_in_HSE06_unless_they_name_another_method": ["This S_O–v_Si(+1) lies 0.10 eV above the lowest that was found at that charge, and so is metastable. The level between the two charges' lowest states is at 2.73 eV from the valence band's edge.", "In S_O–v_Si(+1), S has left its site.", "S_O–v_Si(+1) is never the lowest charge (a negative U), by at least 1.13 eV: +2 and 0 are equal at 3.86 eV from the valence band's edge.", "In S_O–v_Si(0), S has left its site.", "In HSE06, DD-r²SCAN, HISS and r²SCAN an atom moves by over 0.6 Å, so one straight vibration describes the change only roughly.", "A level that involves a strongly relaxed state can depend on the cell. "]}, "run_times": ["HSE06 relaxation and search for lower electronic states in our DFT code, 4 runs (143 atoms): 17 to 28 s each on one H100.", "HSE06 in our DFT code: both charges' relaxations, the points of both curves, and the searches for lower electronic states (143 atoms): 146 s on one H100.", "HSE06 relaxation of the perfect supercell, and band edges in the primitive cell, in our DFT code (144 atoms): 15 s on one H200.", "HSE06 electron–phonon couplings with the band edges in our DFT code (143 atoms): 109 s on one H100.", "DD-r²SCAN in our DFT code: both charges' relaxations, the points of both curves, and the searches for lower electronic states (143 atoms): 207 s on one H100.", "DD-r²SCAN relaxation of the perfect supercell, and band edges in the primitive cell, in our DFT code (144 atoms): 14 s on one H200.", "HISS in our DFT code: both charges' relaxations, the points of both curves, and the searches for lower electronic states (143 atoms): 212 s on one H100.", "HISS relaxation of the perfect supercell, and band edges in the primitive cell, in our DFT code (144 atoms): 24 s on one H200.", "r²SCAN in our DFT code: both charges' relaxations, the points of both curves, and the searches for lower electronic states (143 atoms): 597 s on 32 vCPUs (AMD EPYC 9755).", "r²SCAN relaxation of the perfect supercell, and band edges in the primitive cell, in our DFT code (144 atoms): 10 s on 32 vCPUs (AMD EPYC)."]}